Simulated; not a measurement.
{"formula": "ScVSbO6", "space_group": "C2/c", "property": "a calculation that gave no result", "of": {"calculation": "magnetocrystalline anisotropy", "settings": {"functional": "r2SCAN", "self-consistent": false}}, "method": {"name": "magnetocrystalline anisotropy, for the crystal as relaxed in r²SCAN+U (U = 1 eV on V)", "program": "dft"}, "notes": ["The remaining notes are on the crystal's structure and ground state.", "r²SCAN+U can choose the wrong magnetic order, or give one to a crystal that really has none.", "A U can give moments to a compound with one d electron that really has none, as it does the metal SrVO₃, and VO₂, whose ions really pair.", "With a U, an order of the d orbitals can distort a crystal far more than it really does."], "caution": "The crystal's structure or ground state is in some doubt; see the notes after the results.", "structure": {"cell": {"a": 5.007, "b": 8.902, "c": 9.111, "beta": 90.72}, "sites": [["Sc", "4a", 0, 0, 0], ["V", "4e", 0, 0.3375, 0.25], ["Sb", "4e", 0, 0.664, 0.25], ["O", "8f", 0.1491, 0.4955, 0.1336], ["O", "8f", 0.1692, 0.1719, 0.1328], ["O", "8f", 0.184, 0.1754, 0.6352]], "relaxed_in": "r²SCAN+U (U = 1 eV on V)", "starting_structure": "a calculated one from the Alexandria database"}, "ground_state": {"method": "r²SCAN+U", "program": "dft", "energy_above_hull_meV_per_atom": 71, "magnetic_order": "ferromagnetic", "kind_of_order_is_decided_in_this_method": false}, "notes_on_the_results": {"notes": ["The anisotropy is not settled, since second variation couldn't be solved, and self-consistent runs alone aren't made for an order of so low a symmetry. The finest k-mesh has 75 points, with a smearing of 0.05 eV.", "The remaining notes are on the crystal's structure and ground state.", "The crystal's relaxation began in space group P-31c with 18 atoms in the primitive cell, and didn't keep that symmetry.", "The magnetic order is undecided, since the lowest states are too close to rank with confidence.", "The gap depends on the order: in r²SCAN+U and on the same k-points, another state, with opposed spins and no net moment, has a gap that is 0.16 eV wider."]}, "run_times": {"this_calculation": ["r²SCAN single point with force-theorem magnetic anisotropy, stopped by an error (18 atoms, 48 k-points, spin-polarised): 21 s on 16 vCPUs (AMD EPYC).", "r²SCAN single point, 2 runs (18 atoms, spin-polarised): 30 s (48 k-points) and 37 s (75 k-points) on 4 vCPUs (AMD EPYC).", "pymatgen, Ewald sums of magnetic dipoles: 2 s on 4 vCPUs (AMD EPYC).", "Together these used 10 vCPU-minutes."]}}